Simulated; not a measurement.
{"formula": "Mg2ZnS3", "space_group": "Cc", "property": "point defect", "of": {"defect": "interstitial H"}, "method": {"name": "DD-RSH-CAM supercell at one k-point, with the atoms held where r²SCAN left them after a search in PBEsol, and corrected for its size", "program": "VASP 6.6.1, with our DFT code for the band gap and the permittivities, and pydefect 0.10.1 for the correction", "known_error": "Hydrogen's levels were 0.13 eV from measured ones on average in eight semiconductors, though in wide gaps it came out deep where a shallow state is also seen."}, "notes": ["Charges from +1 to −1 were calculated, in a supercell of 48 atoms whose images lie 10.4 Å apart. There, at one mean-value k-point, away from Γ, VASP relaxed eleven defect structures with PBEsol, and then, with r²SCAN, the best at each charge that the defect held. A relaxation stops, often at its first step in the second functional, once it is predicted to gain under 4 meV more in the first or 8 meV in the second, and that gain is counted. One that runs out of steps may have up to 50 meV left. The size correction (after Kumagai and Oba) uses a static permittivity of 7.0.", "Only its likeliest places were calculated, so a lower one may have been missed. Only the nearest neighbours are listed, so longer bonds may be left out.", "The remaining notes are on the crystal's structure and ground state.", "The gap in r²SCAN is typically 20 to 30% too narrow, by our tests."], "structure": {"cell": {"a": 6.821, "b": 11.833, "c": 6.811, "beta": 109.32}, "sites": [["Mg", "4a", 0, 0.0836, 0], ["Mg", "4a", 0.001, 0.2529, 0.5003], ["Zn", "4a", 0.0017, 0.4187, 0.0016], ["S", "4a", 0.3662, 0.4156, 0.1202], ["S", "4a", 0.3795, 0.2439, 0.6211], ["S", "4a", 0.3816, 0.0777, 0.1346]], "relaxed_in": "r²SCAN", "starting_structure": "a calculated one from the Alexandria database"}, "values": {"host_band_gap_eV": 5.05, "stable_charges": [1, -1], "transition_levels": [{"charges": "+1/-1", "above_valence_band_eV": 3.01, "below_conduction_band_eV": 2.04}]}, "ground_state": {"method": "r²SCAN", "program": "our DFT code", "energy_above_hull_meV_per_atom": 31, "magnetic_order": "none"}, "notes_on_the_results": {"notes": ["VASP then ran DD-RSH-CAM on three of the defect's structures and on the perfect cell, with the atoms held. Those are the states that were stable in r²SCAN or might become so, and the hybrid hasn't tested any other charge. The valence-band top is the perfect cell's highest level, moved by r²SCAN's step from its k-point to the true top, and the gap of 5.0 eV is DD-RSH-CAM's by our DFT code. DD-RSH-CAM's share of exact exchange falls from 100% at short range to 24% at long range, which is the inverse of the crystal's electronic permittivity, and is half way between at 0.4 Å.", "As the Fermi level rises through the gap, the defect's charge goes from +1 to −1. (+1/−1) lies 3.01 eV above the valence-band top and 2.04 eV below the conduction-band bottom. It takes more than one electron at once (negative U), and there the charge 0 lies 0.80 eV higher.", "Counting from the valence-band top, the study from r²SCAN's energies, in HSE06's gap of 4.1 eV, has (+1/−1) at 2.32 eV. That puts (+1/−1) 1.78 eV below HSE06's conduction-band bottom.", "At a charge of +1, it has 1 S at 1.35 Å, and one Zn atom has moved 0.8 Å away from it. At a charge of −1, it has 3 Mg at 1.95 Å."]}, "run_times": {"this_property": ["Our DFT code, r²SCAN DFPT permittivity and Born charges with their ground state (12 atoms, 36 k-points, further k-points of its own for the field's response): 20 s on 16 vCPUs (AMD EPYC).", "Our DFT code, RPA@r²SCAN dielectric matrix at one q-point with its ground state (12 atoms, 3 k-points, 1,082 empty bands, 150 eV screening cutoff): 29 s on 16 vCPUs (AMD EPYC).", "Our DFT code, DD-RSH-CAM single point (12 atoms, 3×3×3 k-mesh): 61 s on 16 vCPUs (Intel Xeon).", "Our DFT code, DD-RSH-CAM's screened stand-in single point with band energies (12 atoms, 3×3×3 k-mesh, bands at 2 k-points): 72 s on 16 vCPUs (AMD EPYC).", "Our DFT code, r²SCAN single point (12 atoms, 36 k-points): 10 s on 4 vCPUs (Intel Xeon Platinum 8488C).", "Our DFT code, HSE06 single point with band energies (12 atoms, 3×3×3 k-mesh, bands at 2 k-points): 57 s on 16 vCPUs (AMD EPYC).", "Our DFT code, r²SCAN single point with band energies (12 atoms, 80 k-points, bands at 4 k-points): 16 s on 4 vCPUs (Intel Xeon 6975P-C).", "Our DFT code, r²SCAN DFPT Γ-point phonons, permittivity and Born charges with their ground state (12 atoms, 36 k-points, further k-points of its own for the field's response): 44 s on 16 vCPUs (AMD EPYC).", "pydefect, finite-size charge corrections, 13 runs: 2 to 3 s each on 4 vCPUs (AMD EPYC), summing to 34 s.", "Its runs, timed or not, include those on the perfect crystal, and the semilocal search for the defect's structures."]}}